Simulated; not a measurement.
{"formula": "YTa(PO4)2(SO4)", "space_group": "Cc", "property": "orbital make-up of the electronic states", "method": {"name": "r²SCAN, with Löwdin's projections of the states", "program": "our DFT code", "known_error": "In our tests on 61 crystals, our DFT code and VASP agreed within 0.05 eV on a centre and 1 point on a share nine times in ten, but another choice of orbitals often changes a share by 10 to 60% of itself, and typically moves a centre by 0.1 eV, or by 0.3 for an early metal's d and 0.7 for a metal's p."}, "notes": ["Our DFT code projects the states on free atoms' orbitals, made orthogonal by Löwdin's method, and our own script averages over energy, so counts and shares are approximate.", "A shell's centre is the mean energy of the middle 80% of its filled states, over all its element's atoms, and its marks are the means around their 10% and 90% points. Its count includes its share of the bonds, so a formally empty shell has one too.", "What a shell has below the lowest energy that is counted, as in the 2s bands of N, O and F, is left out, so its count can be short.", "Energies are from the valence-band top, and states are counted down to −12 eV. A shell may have gaps between its marks, so its centre is a mean and needn't be a level. Weight in a distant band can pull a mark far out, and the centre too.", "The shares of the highest filled and the lowest empty state are means over any states that are degenerate with them. Those within 0.3 eV can differ, since a flatter band nearby can outweigh that state.", "The rest of the states lies in shells that aren't named, such as most elements' outer s, or in no orbital, as between the atoms. Most metals' empty p shells aren't projected on, so their neighbours' counts and shares take in part of that weight.", "The d shell of Y is wide enough to take in part of the neighbours' states, so its weight in the filled states can be too high.", "These states are calculated without spin–orbit coupling, which would split Ta 5d.", "The remaining notes are on the crystal's structure and ground state.", "In a wide-gap oxide of Ti, V, Nb, Ta, Mo or W, the gap in r²SCAN is typically 0 to 15% below the measured edge of absorption, by our tests."], "structure": {"cell": {"a": 15.49, "b": 8.919, "c": 9.241, "beta": 124.73}, "sites": [["Y", "4a", -0.0028, 0.2492, -0.008], ["Ta", "4a", 0.2169, 0.2606, 0.6487], ["P", "4a", 0.127, 0.4715, 0.8352], ["P", "4a", 0.4659, 0.3663, 0.8308], ["S", "4a", 0.2442, 0.0811, 0.3408], ["O", "4a", 0.0519, 0.4377, 0.1772], ["O", "4a", 0.0778, 0.3578, 0.8857], ["O", "4a", 0.0671, 0.2121, 0.491], ["O", "4a", 0.1606, 0.1615, 0.1894], ["O", "4a", 0.2019, 0.4212, 0.4962], ["O", "4a", 0.2028, 0.3874, 0.7992], ["O", "4a", 0.2306, 0.084, 0.8046], ["O", "4a", 0.2407, 0.105, 0.4973], ["O", "4a", 0.345, 0.1248, 0.377], ["O", "4a", 0.3688, 0.2773, 0.7996], ["O", "4a", 0.4601, 0.4744, 0.3763], ["O", "4a", 0.4646, 0.3523, 0.6689]], "relaxed_in": "r²SCAN", "starting_structure": "a calculated one from the Materials Project"}, "values": {"filled_shells": {"Y 4d": {"electrons_per_atom": 1.1, "centre_eV": -3.84, "lower_mark_eV": -7.5, "upper_mark_eV": -1.1}, "Ta 5d": {"electrons_per_atom": 2.4, "centre_eV": -5.11, "lower_mark_eV": -9.0, "upper_mark_eV": -2.1}, "P 3p": {"electrons_per_atom": 1.0, "centre_eV": -5.1, "lower_mark_eV": -7.3, "upper_mark_eV": -2.2}, "S 3p": {"electrons_per_atom": 1.2, "centre_eV": -6.99, "lower_mark_eV": -8.1, "upper_mark_eV": -3.9}, "O 2p": {"electrons_per_atom": 4.9, "centre_eV": -3.17, "lower_mark_eV": -7.2, "upper_mark_eV": -0.7}}, "shares_within_0.3_eV_of_the_valence_band_top_percent": {"O 2p": 97, "Y 4d": 1, "Ta 5d": 1, "P 3p": 1, "the rest": 1}, "shares_within_0.3_eV_of_the_conduction_band_bottom_percent": {"Ta 5d": 70, "O 2p": 20, "P 3p": 2, "S 3p": 1, "the rest": 6}, "shares_of_the_highest_filled_state_percent": {"O 2p": 97, "P 3p": 1, "the rest": 1}, "shares_of_the_lowest_empty_state_percent": {"Ta 5d": 70, "O 2p": 19, "P 3p": 3, "the rest": 7}}, "ground_state": {"method": "r²SCAN", "program": "our DFT code", "energy_above_hull_meV_per_atom": 36, "magnetic_order": "none"}, "run_times": {"this_property": ["Our DFT code, r²SCAN single point with density of states (34 atoms, 4×4×4 k-mesh, 8×8×8 k-mesh for the density of states): 3.5 min on 16 vCPUs (AMD EPYC)."]}}